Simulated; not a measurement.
{"material": "amorphous SiO₂/largely crystalline HfO₂ with an oxide layer of 50% Ag and 50% V", "family": "dipole layers between amorphous silica and largely crystalline hafnia", "design": {"dopant": "Ag", "codopant": "V", "share": 50}, "added_cations_1e14_per_cm2": {"Ag": 3.63, "V": 3.63}, "method": "Learned potentials made this structure. NEP89 quenched the two films, and PET-MAD relaxed them, and then, with every mass set to 25 u, melted the middle of the stack at 5000 K, held it at 3200 K for 4.5 ps, cooled it to 1400 K in 9 ps and then to 100 K, and relaxed it. r²SCAN at 500 eV (PAW, Γ point, dipole correction) then relaxed it for up to 12 steps, towards 0.12 eV/Å. Atoms tagged 0 stayed where the potentials put them, and those tagged 2 moved as one body. The undoped stacks' and crystalline oxides' values were calculated beforehand in the DFT code, with the same PAW files. A threshold shift is the vacuum step of a blank, which is the same stack with a layer of HfO₂, less this stack's.", "check_against_measurements": "This method missed its check: for six elements, differences between mean shifts were 0.32 V off, where 0.25 was allowed and predicting no change gives 0.44. That supports a large change's direction, and not its size. The other quantities are unchecked. No measured shift was compared for Ag. No measured shift was compared for V.", "limits": "There is no silicon channel, gate metal or fixed charge, and the layer was put at the interface by hand. The potentials have no explicit long-range electrostatics. PET-MAD's energies favour large dipoles more than r²SCAN's do, so it probably exaggerates differences between layers. The slab's free faces can set its gap. The melt's height is fixed by an assumed volume for each oxide, which the added thickness mostly repeats.", "note": "This is one small glass. Its step scatters from glass to glass by 0.6 to 1.2 V, depending on the layer, so only the mean of many is a prediction. A state's shares are as the DFT code divides it among the atoms, and another division would give other shares.", "zero_of_the_shifts": "The blank only adds HfO₂ to HfO₂, which should shift nothing, yet its vacuum step lies 0.26 ± 0.05 V from that of the stack with no layer, for an unknown cause. So the zero of these shifts is unsure by about that much, and those from the blank were mostly more negative than the measured ones.", "threshold_shift_of_all_cells_V": {"mean": -0.588, "standard_error": 0.077, "cells": 123, "mean_from_the_stack_with_no_layer": -0.32}, "r2SCAN": {"vacuum_step_hafnia_less_silica_eV": -1.451, "slab_gap_eV": 2.095, "highest_filled_state_shares": {"Si": 0.0, "O": 0.51, "Hf": 0.02, "Ag": 0.44, "V": 0.02}, "lowest_empty_state_shares": {"Si": 0.0, "O": 0.26, "Hf": 0.03, "Ag": 0.02, "V": 0.68}, "threshold_shift_V": 0.49, "largest_force_left_eV_per_angstrom": 0.44, "dopants": {"Ag": {"effective_coordination_number": 3.08, "oxygen_bond_angstrom": 2.271, "share_of_its_oxygens_on_Si": 0.25, "share_of_its_oxygens_on_Hf": 0.5}, "V": {"effective_coordination_number": 3.8, "oxygen_bond_angstrom": 1.713, "share_of_its_oxygens_on_Si": 0.07, "share_of_its_oxygens_on_Hf": 0.57}}, "Si_O_Si_bridges": 46, "oxygens_on_one_Si": 4, "O_O_bonds": 0}, "structure_from_the_learned_potentials": {"cell_angstrom": [10.5, 10.5, 29.0], "elements": "Si O Si O O Si Si O Si O O O O Si O Si O O O O Si O Si O O Si Si Si O O O O Si O O Si O O O Si O O O Si O Si O O O O O O O Si Si O O O O O O O Si Si Si O Si O O Si O O Hf Hf Hf Hf Hf O O O Hf Hf O Hf Hf O O O O O O Hf O O O O O O Hf Hf O Hf O O O O O O Hf O O O Hf O Hf O Hf Hf O O O O O Hf O Hf O O O O O Hf Hf O Hf Hf O O O O O O O O O Ag O O O Ag O O V O O Ag O V Ag V O V O O", "tags": "11110010100100000000010111100001010100101010001010110011000111111111001122212222211122112112121211111212111212122212112122121212122112212111212211111111111111111111", "positions_angstrom": [[7.018, 4.749, 8.968], [4.931, 2.486, 11.758], [1.018, 1.736, 11.093], [10.295, 1.064, 11.94], [0.617, 8.298, 5.636], [5.634, 7.336, 8.317], [5.313, 4.031, 11.343], [6.863, 6.361, 8.766], [7.695, 9.147, 13.694], [8.092, 10.269, 7.712], [0.619, 5.64, 5.772], [5.018, 8.062, 9.637], [3.835, 1.949, 5.146], [0.667, 4.243, 6.602], [4.625, 6.351, 7.49], [8.202, 0.136, 6.118], [4.425, 3.103, 7.387], [7.179, 9.641, 5.306], [0.771, 4.534, 8.2], [8.822, 2.155, 8.346], [4.677, 1.736, 8.226], [5.682, 4.158, 9.737], [8.435, 2.931, 6.98], [2.717, 9.37, 9.444], [6.651, 4.525, 12.159], [2.959, 6.097, 11.328], [3.934, 1.326, 11.139], [1.352, 7.004, 6.232], [7.817, 1.752, 5.995], [5.42, 7.312, 5.144], [9.778, 3.491, 6.28], [0.281, 8.88, 10.162], [3.579, 0.453, 5.789], [8.163, 2.497, 11.961], [2.006, 3.444, 6.169], [3.851, 8.859, 10.459], [9.753, 10.49, 5.637], [1.272, 7.04, 7.865], [3.299, 7.688, 11.511], [5.799, 8.831, 5.71], [4.388, 10.238, 11.216], [2.869, 7.014, 5.683], [2.461, 1.494, 11.819], [7.788, 0.97, 8.761], [6.238, 1.427, 8.55], [0.658, 9.84, 6.134], [8.195, 4.416, 10.044], [2.009, 0.063, 5.579], [0.078, 5.879, 10.179], [0.725, 9.852, 7.743], [8.131, 0.518, 10.279], [1.365, 4.053, 15.972], [3.978, 0.544, 7.367], [3.627, 3.347, 5.992], [0.349, 4.868, 11.438], [1.054, 0.962, 9.685], [5.976, 8.555, 7.304], [4.214, 4.76, 5.393], [7.401, 4.099, 7.503], [1.611, 5.631, 12.196], [8.092, 9.319, 15.28], [3.846, 1.791, 9.596], [8.126, 4.07, 11.64], [1.184, 5.885, 8.983], [8.68, 0.988, 11.744], [4.151, 5.087, 11.731], [1.143, 9.852, 9.298], [9.454, 4.788, 12.282], [4.566, 9.791, 5.228], [4.319, 6.324, 5.888], [0.771, 3.357, 11.005], [2.611, 5.822, 9.759], [6.72, 4.535, 22.324], [9.308, 2.781, 23.422], [4.058, 9.784, 23.415], [8.47, 7.187, 16.016], [9.31, 9.781, 23.42], [8.161, 1.035, 23.848], [5.311, 6.282, 21.839], [2.59, 6.284, 22.035], [1.474, 4.534, 22.326], [4.753, 5.874, 19.722], [2.796, 2.318, 17.824], [9.019, 2.782, 19.995], [9.307, 6.28, 23.422], [5.352, 4.537, 23.799], [9.272, 4.698, 20.276], [6.622, 7.057, 15.415], [0.101, 8.036, 23.788], [1.655, 8.171, 20.253], [4.98, 8.82, 16.475], [1.474, 8.035, 22.319], [3.507, 9.192, 14.248], [8.16, 4.534, 23.85], [8.085, 6.448, 17.768], [0.101, 4.53, 23.796], [7.419, 9.797, 17.962], [7.818, 1.023, 20.284], [0.57, 8.179, 18.521], [1.26, 0.955, 18.279], [2.123, 9.553, 18.212], [6.723, 8.029, 22.32], [8.567, 7.834, 13.319], [2.587, 2.786, 22.039], [0.46, 0.728, 16.424], [5.641, 0.915, 16.54], [8.194, 3.213, 18.296], [0.063, 2.776, 21.84], [3.853, 2.582, 19.694], [7.842, 6.28, 22.028], [3.384, 4.438, 20.003], [5.308, 2.792, 21.839], [6.724, 1.034, 22.321], [2.587, 9.785, 22.027], [8.303, 9.598, 19.85], [5.35, 1.036, 23.787], [6.766, 2.664, 17.111], [3.276, 9.391, 19.926], [8.161, 8.027, 23.848], [0.198, 2.293, 19.156], [7.836, 2.786, 22.034], [2.911, 8.038, 23.846], [6.779, 4.188, 15.923], [4.058, 2.786, 23.425], [4.111, 3.944, 15.702], [1.472, 1.034, 22.321], [9.738, 5.699, 15.528], [2.91, 1.033, 23.846], [1.028, 6.362, 17.719], [0.06, 9.785, 21.835], [5.351, 8.035, 23.791], [9.14, 10.391, 16.673], [5.396, 5.574, 15.939], [2.91, 4.538, 23.856], [4.059, 6.285, 23.424], [8.19, 6.223, 19.718], [5.31, 9.78, 21.832], [5.418, 2.724, 18.645], [2.506, 0.972, 20.112], [6.555, 5.006, 20.16], [0.066, 6.28, 21.842], [6.079, 8.957, 13.568], [0.101, 1.029, 23.794], [7.834, 9.782, 22.038], [2.717, 1.811, 15.038], [0.505, 7.723, 13.463], [9.98, 10.188, 18.667], [4.291, 6.729, 14.554], [9.505, 7.873, 19.711], [1.814, 10.141, 15.074], [8.096, 10.486, 12.861], [4.263, 7.761, 19.783], [2.802, 2.995, 16.109], [9.972, 8.408, 16.733], [1.665, 6.799, 15.114], [9.357, 8.129, 11.367], [7.055, 8.031, 20.247], [5.672, 10.046, 17.455], [9.617, 3.383, 16.349], [4.821, 8.333, 14.679], [4.955, 5.866, 17.779], [0.884, 5.777, 16.099], [4.785, 10.404, 18.852], [8.212, 1.547, 16.219]]}, "structure_after_r2SCAN": {"cell_angstrom": [10.5, 10.5, 29.0], "elements": "Si O Si O O Si Si O Si O O O O Si O Si O O O O Si O Si O O Si Si Si O O O O Si O O Si O O O Si O O O Si O Si O O O O O O O Si Si O O O O O O O Si Si Si O Si O O Si O O Hf Hf Hf Hf Hf O O O Hf Hf O Hf Hf O O O O O O Hf O O O O O O Hf Hf O Hf O O O O O O Hf O O O Hf O Hf O Hf Hf O O O O O Hf O Hf O O O O O Hf Hf O Hf Hf O O O O O O O O O Ag O O O Ag O O V O O Ag O V Ag V O V O O", "tags": "11110010100100000000010111100001010100101010001010110011000111111111001122212222211122112112121211111212111212122212112122121212122112212111212211111111111111111111", "positions_angstrom": [[7.042, 4.759, 8.96], [4.956, 2.503, 11.758], [1.037, 1.778, 11.081], [10.316, 1.098, 11.927], [0.617, 8.298, 5.636], [5.634, 7.336, 8.317], [5.365, 4.041, 11.338], [6.863, 6.361, 8.766], [7.513, 9.436, 13.697], [8.092, 10.269, 7.712], [0.619, 5.64, 5.772], [5.016, 8.067, 9.63], [3.835, 1.949, 5.146], [0.667, 4.243, 6.602], [4.625, 6.351, 7.49], [8.202, 0.136, 6.118], [4.425, 3.103, 7.387], [7.179, 9.641, 5.306], [0.771, 4.534, 8.2], [8.822, 2.155, 8.346], [4.677, 1.736, 8.226], [5.731, 4.134, 9.735], [8.435, 2.931, 6.98], [2.685, 9.351, 9.436], [6.693, 4.571, 12.141], [2.993, 6.08, 11.304], [3.948, 1.354, 11.134], [1.352, 7.004, 6.232], [7.817, 1.752, 5.995], [5.42, 7.312, 5.144], [9.778, 3.491, 6.28], [0.256, 8.95, 10.256], [3.579, 0.453, 5.789], [8.221, 2.588, 11.864], [2.006, 3.444, 6.169], [3.852, 8.879, 10.425], [9.753, 10.49, 5.637], [1.272, 7.04, 7.865], [3.302, 7.7, 11.488], [5.799, 8.831, 5.71], [4.376, 10.256, 11.178], [2.869, 7.014, 5.683], [2.474, 1.512, 11.81], [7.788, 0.97, 8.761], [6.238, 1.427, 8.55], [0.658, 9.84, 6.134], [8.248, 4.501, 10.016], [2.009, 0.063, 5.579], [0.13, 5.923, 10.192], [0.725, 9.852, 7.743], [8.157, 0.529, 10.262], [1.386, 4.651, 15.782], [3.978, 0.544, 7.367], [3.627, 3.347, 5.992], [0.392, 4.917, 11.454], [1.064, 0.99, 9.675], [5.976, 8.555, 7.304], [4.214, 4.76, 5.393], [7.401, 4.099, 7.503], [1.678, 5.629, 12.194], [7.786, 9.813, 15.258], [3.847, 1.815, 9.593], [8.174, 4.164, 11.608], [1.204, 5.881, 8.979], [8.707, 1.078, 11.687], [4.213, 5.115, 11.709], [1.122, 9.872, 9.312], [9.487, 4.868, 12.283], [4.566, 9.791, 5.228], [4.319, 6.324, 5.888], [0.783, 3.393, 11.011], [2.647, 5.816, 9.736], [6.453, 5.051, 22.205], [9.041, 3.298, 23.304], [3.79, 10.3, 23.296], [8.301, 7.641, 15.855], [9.043, 10.298, 23.301], [7.894, 1.551, 23.729], [5.044, 6.799, 21.721], [2.322, 6.8, 21.916], [1.207, 5.051, 22.208], [4.489, 6.39, 19.616], [2.54, 2.795, 17.693], [8.747, 3.307, 19.874], [9.04, 6.797, 23.303], [5.084, 5.054, 23.68], [9.013, 5.208, 20.184], [6.359, 7.614, 15.43], [-0.166, 8.553, 23.67], [1.403, 8.685, 20.138], [4.725, 9.333, 16.409], [1.207, 8.551, 22.2], [3.365, 9.631, 14.152], [7.892, 5.051, 23.732], [7.92, 6.906, 17.636], [-0.167, 5.046, 23.678], [7.166, 10.327, 17.896], [7.584, 1.532, 20.185], [0.336, 8.668, 18.401], [0.987, 1.464, 18.177], [1.871, 10.053, 18.084], [6.456, 8.546, 22.202], [8.4, 8.088, 13.543], [2.32, 3.303, 21.92], [0.228, 1.196, 16.314], [5.429, 1.408, 16.425], [7.852, 3.748, 18.224], [-0.205, 3.293, 21.722], [3.602, 3.083, 19.553], [7.574, 6.797, 21.91], [3.137, 4.935, 19.879], [5.041, 3.309, 21.72], [6.457, 1.551, 22.202], [2.32, 10.302, 21.908], [8.076, 10.098, 19.762], [5.083, 1.552, 23.669], [6.514, 3.209, 16.948], [3.014, 9.904, 19.805], [7.894, 8.544, 23.729], [-0.1, 2.842, 18.958], [7.569, 3.302, 21.915], [2.643, 8.554, 23.727], [6.722, 4.783, 15.811], [3.79, 3.302, 23.306], [4.164, 4.212, 15.716], [1.204, 1.55, 22.202], [9.601, 6.119, 15.488], [2.643, 1.549, 23.727], [0.922, 6.898, 17.587], [-0.208, 10.302, 21.716], [5.084, 8.551, 23.673], [8.887, 10.885, 16.592], [5.223, 6.034, 15.863], [2.643, 5.054, 23.737], [3.792, 6.801, 23.306], [7.945, 6.727, 19.58], [5.043, 10.296, 21.713], [5.148, 3.241, 18.495], [2.208, 1.487, 20.001], [6.287, 5.537, 20.044], [-0.201, 6.796, 21.723], [5.907, 9.271, 13.45], [-0.166, 1.546, 23.676], [7.566, 10.298, 21.92], [2.51, 2.291, 14.912], [1.579, 8.571, 13.027], [9.742, 10.694, 18.569], [4.094, 7.149, 14.491], [9.264, 8.365, 19.587], [1.707, 10.607, 15.094], [8.038, 10.66, 12.8], [4.027, 8.296, 19.653], [2.682, 3.459, 15.997], [9.72, 8.896, 16.631], [1.409, 7.396, 14.925], [9.632, 8.331, 11.831], [6.815, 8.541, 20.131], [5.429, 10.566, 17.374], [9.424, 3.914, 16.278], [4.686, 8.741, 14.635], [4.713, 6.336, 17.675], [0.759, 6.322, 15.958], [4.501, 10.968, 18.741], [8.004, 2.074, 16.162]]}, "run_times": ["melt and quench of 2 cells with the learned potential PET-MAD, 64 runs (164 atoms): 2,254 to 5,257 s each on 4 vCPUs (AMD EPYC, Intel Xeon).", "r²SCAN relaxation, 126 runs (164 atoms): 85 to 1,202 s each on 16 vCPUs (AMD EPYC, Intel Xeon).", "HSE06 single point, 4 runs (164 atoms): 884 to 1,703 s each on 16 vCPUs (Intel Xeon)."]}